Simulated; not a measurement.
{"formula": "Ca6Si2N", "space_group": "Fm-3m", "property": "electric field gradients and quadrupole couplings", "method": {"name": "r²SCAN", "program": "dft", "known_error": "In our tests on 74 crystals, none a known magnet or with a U, 83 quadrupole couplings lay typically 10% from the measured ones, but small ones can be far off, and in four salts with nearly degenerate d orbitals Fe's Mössbauer splittings were mostly 1.6 to 3 times too large."}, "notes": ["The gradients are for atoms at rest. Vzz is the tensor's principal value of largest size. A coupling is the size of eQVzz/h, for the isotope's tabulated quadrupole moment Q (Stone, IAEA, INDC(NDS)-0833, 2021).", "The gradients are those of the magnetic state, whose order, uneven filling of the orbitals or slight distortion can give a site a gradient or an asymmetry that the structure's symmetry forbids. Where it makes a site's atoms differ, the largest is given. An NQR line leaves out the hyperfine field of that order, which would split it.", "The remaining notes are on the crystal's structure and ground state.", "r²SCAN can choose the wrong magnetic order, or give one to a crystal that really has none."], "caution": "The crystal's structure or ground state is in some doubt; see the notes after the results.", "structure": {"cell": {"a": 9.601}, "sites": [["Ca", "24e", 0.2413, 0, 0], ["Si", "8c", 0.25, 0.25, 0.25], ["N", "4a", 0, 0, 0]], "relaxed_in": "r²SCAN", "starting_structure": "a calculated one from the Alexandria database"}, "values": {"sites": {"Ca": {"Vzz_1e21_V_per_m2": -2.68, "asymmetry": 0.0, "Vzz_axis": "along ⟨100⟩ (towards a neighbouring N)", "isotope": "43Ca", "quadrupole_coupling_size_MHz": 2.64, "highest_NQR_line_MHz": 0.566}, "Si": {"Vzz_1e21_V_per_m2": 0.0}, "N": {"Vzz_1e21_V_per_m2": 0.0}}}, "ground_state": {"method": "r²SCAN", "program": "dft", "energy_above_hull_meV_per_atom": 25, "magnetic_order": "ferromagnetic", "kind_of_order_is_decided_in_this_method": false}, "notes_on_the_results": {"notes": ["Among the atoms of Ca, Vzz lies along 3 different directions.", "The remaining notes are on the crystal's structure and ground state.", "In r²SCAN, a gap as narrow as this crystal's is often half the real one, or less."]}, "run_times": {"this_property": ["r²SCAN single point with electric field gradients (9 atoms, 6×6×6 k-mesh, spin-polarised): 17 s on 4 vCPUs (AMD EPYC)."]}}